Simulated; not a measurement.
{"series": "Loss of dmap from M(dmap)3 as a radical, in the gas", "what_changes": "the central atom, M", "about": "These values are gathered from the members' own records, and the series may have further members that aren't given here. A pair of members is compared in the methods that have both. The methods disagree on it if two put it in opposite orders, each by more than any stated margin, and it's otherwise too close to tell if one is within that margin. Signs are counted likewise. A percentage is null where the mean size is within the margin. Agreement between methods doesn't show that they're right.", "quantities": [{"quantity": "the reaction's enthalpy at 298 K, in kJ/mol", "methods_and_checks": [{"for": ["Sc(dmap)3", "Y(dmap)3", "La(dmap)3", "Cr(dmap)3", "Fe(dmap)3", "Ru(dmap)3", "Co(dmap)3", "Rh(dmap)3", "Ir(dmap)3"], "about": "Single points, in Gaussian bases, on PBE0-D3(BJ) structures, with shared vibrational and spin–orbit terms. CCSD(T) is in a triple-zeta basis, with MP2's correction to quadruple zeta. A member may never have been made. The check that follows covers only the members that are marked as within it. On 30 measured transition metals' bond enthalpies (nearly all to F, Cl or methyl, and none of them to Zr or Hf), ωB97M-V is off by a mean of 18 kJ/mol (4.8%), and passes the marks that were set beforehand."}, {"for": ["Al(dmap)3", "Ga(dmap)3", "In(dmap)3"], "about": "Single points, in Gaussian bases, on PBE0-D3(BJ) structures, with shared vibrational and spin–orbit terms. CCSD(T) is in a triple-zeta basis, with MP2's correction to quadruple zeta. A member may never have been made. The check that follows covers only the members that are marked as within it. On 36 measured main-group bond enthalpies (nearly all to H, halogens or alkyls, and none of them to Ga or In), ωB97M-V is off by a mean of 10 kJ/mol (3.1%), and passes the marks that were set beforehand."}], "members": [{"member": "Sc(dmap)3", "note": "Without the double hybrid the functionals' values of the reaction energy still span 61 kJ/mol, and no CCSD(T) decides between them.", "ωB97M-V": 530.0, "PBE0-D3(BJ)": 485.1, "r²SCAN-D4": 468.7, "ωB97M(2)": 526.0}, {"member": "Y(dmap)3", "note": "Without the double hybrid the functionals' values of the reaction energy still span 64 kJ/mol, and no CCSD(T) decides between them.", "ωB97M-V": 553.4, "PBE0-D3(BJ)": 504.4, "r²SCAN-D4": 489.4, "ωB97M(2)": 539.0}, {"member": "La(dmap)3", "note": "Without the double hybrid the functionals' values of the reaction energy still span 60 kJ/mol, and no CCSD(T) decides between them.", "ωB97M-V": 530.2, "PBE0-D3(BJ)": 487.4, "r²SCAN-D4": 469.8, "ωB97M(2)": 518.2}, {"member": "Cr(dmap)3", "ωB97M-V": 288.9, "PBE0-D3(BJ)": 257.7, "r²SCAN-D4": 274.8, "ωB97M(2)": 306.6}, {"member": "Fe(dmap)3", "note": "The methods disagree on the spin of Fe(dmap)2: the triplet is lower in ωB97M(2). Every value is for the quintet.", "ωB97M-V": 256.4, "PBE0-D3(BJ)": 245.2, "r²SCAN-D4": 264.5, "ωB97M(2)": 265.3}, {"member": "Ru(dmap)3", "note": "In ωB97M-V the broken-symmetry singlet (a mixture of spins, with ⟨S²⟩ = 0.57 in ωB97M-V) of Ru(dmap)2 is only 9 kJ/mol higher, which is too little to be sure of its spin.", "ωB97M-V": 276.4, "PBE0-D3(BJ)": 240.6, "r²SCAN-D4": 250.9, "ωB97M(2)": 300.6}, {"member": "Co(dmap)3", "note": "The methods disagree on the spin of Co(dmap)3: the quintet is lower in PBE0-D3(BJ). Every value is for the triplet. ", "ωB97M-V": 156.3, "PBE0-D3(BJ)": 149.5, "r²SCAN-D4": 156.9, "ωB97M(2)": 163.2}, {"member": "Rh(dmap)3", "ωB97M-V": 203.4, "PBE0-D3(BJ)": 173.5, "r²SCAN-D4": 176.3, "ωB97M(2)": 223.6}, {"member": "Ir(dmap)3", "note": "Without the double hybrid the functionals' values of the reaction energy still span 48 kJ/mol, and no CCSD(T) decides between them.", "ωB97M-V": 236.2, "PBE0-D3(BJ)": 201.2, "r²SCAN-D4": 188.4, "ωB97M(2)": 251.7}, {"member": "Al(dmap)3", "ωB97M-V": 528.5, "PBE0-D3(BJ)": 473.2, "r²SCAN-D4": 457.4, "ωB97M(2)": 512.9}, {"member": "Ga(dmap)3", "ωB97M-V": 404.5, "PBE0-D3(BJ)": 370.0, "r²SCAN-D4": 349.7, "ωB97M(2)": 406.8}, {"member": "In(dmap)3", "ωB97M-V": 355.1, "PBE0-D3(BJ)": 318.8, "r²SCAN-D4": 301.9, "ωB97M(2)": 357.2}], "agreement": {"margin": 4.0, "all methods": {"on_each_member's_sign": {"agree": 12, "disagree": 0}, "on_each_pair's_order": {"agree": 62, "disagree": 1, "too_close_to_tell": 3}}, "PBE0-D3(BJ) against ωB97M-V": {"on_each_member's_sign": {"agree": 12, "disagree": 0}, "on_each_pair's_order": {"agree": 62, "disagree": 1, "too_close_to_tell": 3}, "mean_difference": -34.4, "mean_absolute_difference_as_percent_of_the_mean_size": 9.6, "mean_absolute_difference_in_changes_between_members_as_percent_of_their_mean_size": 9.3}, "r²SCAN-D4 against ωB97M-V": {"on_each_member's_sign": {"agree": 12, "disagree": 0}, "on_each_pair's_order": {"agree": 62, "disagree": 1, "too_close_to_tell": 3}, "mean_difference": -39.2, "mean_absolute_difference_as_percent_of_the_mean_size": 11.3, "mean_absolute_difference_in_changes_between_members_as_percent_of_their_mean_size": 18.3}, "ωB97M(2) against ωB97M-V": {"on_each_member's_sign": {"agree": 12, "disagree": 0}, "on_each_pair's_order": {"agree": 63, "disagree": 0, "too_close_to_tell": 3}, "mean_difference": 4.32, "mean_absolute_difference_as_percent_of_the_mean_size": 3.3, "mean_absolute_difference_in_changes_between_members_as_percent_of_their_mean_size": 9.7}}}]}